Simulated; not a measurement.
{"conductor": "Ru (hcp)", "boundary": "(11-23)[1-100] symmetric tilt boundary", "disorientation_deg": 87, "guest": "B", "series": ["The resistance that guests add to the (11-23)[1-100] symmetric tilt boundary of Ru (hcp)", "The resistance that B adds to conductors' grain boundaries"], "method": "Landauer transmission at zero bias between two semi-infinite perfect crystals, from plane-wave PAW DFT in our DFT code, in r²SCAN, PBEsol and LAK (the meta-GGA of Lebeda, Aschebrock and Kümmel), all on one structure. The junction's potential comes from a slab of 102 atoms, with about 15 Å or more of each crystal, k-points that span 38 Å or more, a Gaussian smearing of 0.1 eV and no search for lower electronic states. Each crystal's potential comes from a bulk run of its own. The plane waves fade out smoothly around 450 eV in r²SCAN, 360 eV in PBEsol and 570 eV in LAK. The conductance per area, G, is averaged over the electrons' energies at 300 K, with the atoms at rest, and is summed over 496 inequivalent k-points in r²SCAN, which the program refined. With G₁ and G₂ the perfect crystals' ballistic conductances, the specific resistance is 1/G − (1/G₁ + 1/G₂)/2, a formula that takes the arriving electrons' directions to be randomised. 1 fΩ m² is 10⁻¹⁵ Ω m². Those sizes and methods are of the cell with 3.63 guests per nm². The clean boundary has the same cutoffs, in its own repeat.", "structure_found_by": "The clean boundary is flat, ordered and at 0 K. 1,621 trials on interatomic potentials, ranked by the learned potential PET-MAD, proposed its forms. r²SCAN relaxed the best in a periodic bicrystal, whose boundaries are about 13 Å apart, and this is the lowest that ended soundly, or the simplest that ties with it. It was then set between two perfect crystals at r²SCAN's lattice, which were held at the offset of that bicrystal's grains, and r²SCAN relaxed the 19 Å between them again, in a slab with about 7 Å or more of each. At 1.21 guests per nm², a learned potential proposed the guest's sites, r²SCAN relaxed 6 of them, and the lowest sound one was taken. Each denser cell starts from that site in a smaller repeat, with no new search, so it needn't be the lowest form at its coverage, and whether it would form wasn't calculated. Every cell was relaxed as a bicrystal with guests at one of its two boundaries, whose grains could part and slide, and then between perfect crystals as the clean one was. The guests are an ordered array, and not a random one. The dilute guest had no moment over 0.1 μB, so no cell has spin.", "tests": "On 15 ordered grain boundaries in 11 conductors, 25 Å of each crystal in the slab changed the resistance by at most 0.5%. Relaxing a region about 10 Å thicker around each of those boundaries changed its resistance by at most 2%. As a second code, SIESTA with TBtrans repeated 200 of our smaller ordered boundaries in PBEsol, on the same structures and by the same formula. Of those, 95 had a guest, and 183 were drawn at random. It gave no result on 2 more. Our DFT code's whole resistance differed from SIESTA's by a median 1.3%, and by at most 20%. In seven null tests, in which the guest was the host's own atom in a shaken supercell, the resistance came within 1.5% of the clean boundary's, and our margin for a real change is twice that. Without the refined run, what the guests add in the main method moved by a median 0.2% of the clean boundary's resistance, and by at most 3%, in 51 cells of 19 cases. A null test at copper's coherent twin was then 3.6% off, so without that run the margin is 7% at a boundary that reflects under a tenth.", "lab_check": "We found no usable measurement of what a known amount of an impurity adds to a boundary's resistance. On elemental metals' clean boundaries this method missed its lab check, as in earlier studies, since real polycrystals resisted up to several times as much.", "the_dilute_site": {"about": "In r²SCAN, PBEsol and RPBE, on r²SCAN's structures, scaled to each method's lattice, at a fixed length and at 0 K. A negative energy favours the boundary over the guest's lowest site in the bulk. In 20 tests, twice the area moved such an energy by about 0.04 eV on average (3 to 6% of the mean size), and by 0.2 eV at most. The lab check above isn't of these energies.", "sort": "an added atom", "distance_from_the_boundary's_plane_A": 0.0, "segregation_energy_eV": {"r²SCAN": -2.09, "PBEsol": -2.26, "RPBE": -1.94}}, "by_coverage": [{"guests_per_nm2": 1.21, "guests'_spacing_along_their_rows_and_between_those_A": [9.2, 9.0], "doubts": ["Some of these results are doubtful; see the notes after them."], "results": {"r²SCAN": {"specific_resistance_fOhm_m2": 0.658, "conductance_per_fOhm_m2": 0.8117, "perfect_crystal's_ballistic_conductance_per_fOhm_m2": 1.74, "percent_of_channels_reflected": 53.4, "program's_estimate_of_the_k_sum's_error_in_the_conductance_percent": 0.8}, "PBEsol": {"specific_resistance_fOhm_m2": 0.658, "conductance_per_fOhm_m2": 0.8094, "perfect_crystal's_ballistic_conductance_per_fOhm_m2": 1.73, "percent_of_channels_reflected": 53.2, "program's_estimate_of_the_k_sum's_error_in_the_conductance_percent": 0.8}, "LAK": {"specific_resistance_fOhm_m2": 0.664, "conductance_per_fOhm_m2": 0.8096, "perfect_crystal's_ballistic_conductance_per_fOhm_m2": 1.75, "percent_of_channels_reflected": 53.7, "program's_estimate_of_the_k_sum's_error_in_the_conductance_percent": 0.8}}, "clean_boundary's_specific_resistance_fOhm_m2": {"r²SCAN": 0.649, "PBEsol": 0.648, "LAK": 0.657}, "added_resistance_fOhm_m2": {"r²SCAN": 0.009, "PBEsol": 0.01, "LAK": 0.007}, "added_as_percent_of_the_clean": {"r²SCAN": 1, "PBEsol": 2, "LAK": 1}, "agreement": "The change is within our margin of 3% in every method.", "in_r²SCAN": {"guest's_neighbours_within_1.25_times_its_shortest_bonds_A": {"Ru": [2.14, 2.14, 2.2, 2.2, 2.24, 2.24, 2.45, 2.45]}, "widening_over_the_clean_boundary_A": 0.05, "grains'_slide_from_the_start_A": 0.02, "largest_change_in_a_distance_under_3.5_A_from_the_start_A": 0.02, "guest's_Bader_charge_e": -0.18}, "notes_on_the_results": {"doubts": ["In r²SCAN and PBEsol and LAK this cell or the clean one lacks the second, refined self-consistent run, so their difference is less sure.", "In the transmission's longer slab r²SCAN leaves a force of 0.12 eV/Å on a relaxed atom."]}}, {"guests_per_nm2": 3.63, "guests'_spacing_along_their_rows_and_between_those_A": [4.7, 5.9], "doubts": ["Some of these results are doubtful; see the notes after them."], "results": {"r²SCAN": {"specific_resistance_fOhm_m2": 0.682, "conductance_per_fOhm_m2": 0.7963, "perfect_crystal's_ballistic_conductance_per_fOhm_m2": 1.74, "percent_of_channels_reflected": 54.3, "program's_estimate_of_the_k_sum's_error_in_the_conductance_percent": 0.7}, "PBEsol": {"specific_resistance_fOhm_m2": 0.678, "conductance_per_fOhm_m2": 0.7964, "perfect_crystal's_ballistic_conductance_per_fOhm_m2": 1.73, "percent_of_channels_reflected": 54.0, "program's_estimate_of_the_k_sum's_error_in_the_conductance_percent": 0.7}, "LAK": {"specific_resistance_fOhm_m2": 0.69, "conductance_per_fOhm_m2": 0.792, "perfect_crystal's_ballistic_conductance_per_fOhm_m2": 1.75, "percent_of_channels_reflected": 54.7, "program's_estimate_of_the_k_sum's_error_in_the_conductance_percent": 0.7}}, "clean_boundary's_specific_resistance_fOhm_m2": {"r²SCAN": 0.649, "PBEsol": 0.648, "LAK": 0.657}, "added_resistance_fOhm_m2": {"r²SCAN": 0.033, "PBEsol": 0.031, "LAK": 0.034}, "added_as_percent_of_the_clean": {"r²SCAN": 5, "PBEsol": 5, "LAK": 5}, "agreement": "All 3 methods with a value have it raise the resistance, by 5%.", "in_r²SCAN": {"guest's_neighbours_within_1.25_times_its_shortest_bonds_A": {"Ru": [2.14, 2.14, 2.2, 2.2, 2.26, 2.26, 2.48, 2.49]}, "widening_over_the_clean_boundary_A": 0.16, "grains'_slide_from_the_start_A": 0.03, "largest_change_in_a_distance_under_3.5_A_from_the_start_A": 0.24, "guest's_Bader_charge_e": -0.19}, "notes_on_the_results": {"doubts": ["In r²SCAN and PBEsol and LAK this cell or the clean one lacks the second, refined self-consistent run, so their difference is less sure.", "In the transmission's longer slab r²SCAN leaves a force of 0.12 eV/Å on a relaxed atom."]}}], "the_boundary": {"about": "In r²SCAN, for the clean boundary in the periodic bicrystal. A bond joins atoms within 3.24 Å. An atom is disturbed if its neighbours lie, as a root mean square, over a tenth of the shortest bond from their places in either grain.", "lattice_constants_A": [2.704, 2.704, 4.262], "energy_J_m2": 1.886, "excess_volume_A3_per_A2": 0.29, "repeat's_area_A2": 27.6, "the_boundary's_plane_is": "no mirror or glide plane", "disturbed_atoms_per_nm2": 32.7, "net_bonds_missing_per_nm2": 7.3, "shortest_distances_A": {"bicrystal": {"Ru–Ru": 2.43}, "bulk": {"Ru–Ru": 2.64}}}, "structure_at_3.63_guests_per_nm2": {"guest's_place_among_the_atoms_between_counted_from_0": 20, "repeat_in_the_plane_A": [[4.6836, 0.0, 0.0], [-2.3418, 5.8839, 0.0]], "lower_crystal": {"fills_the_heights_below_A": 3.328, "vectors_A": [[4.6836, 0.0, 0.0], [2.3418, 5.8839, 0.0], [2.3418, 0.9321, 0.9794]], "atoms_A": [["Ru", 2.166, 1.541, 5.042], ["Ru", 3.727, -0.003, 6.511]]}, "atoms_between_A": [["Ru", -0.956, 3.086, 3.576], ["Ru", -0.176, 0.614, 4.066], ["Ru", 1.384, 4.025, 4.554], ["Ru", 2.166, 1.555, 5.033], ["Ru", -0.955, 4.956, 5.529], ["Ru", -0.177, 2.481, 6.019], ["Ru", 3.723, 0.005, 6.51], ["Ru", 2.168, 3.407, 7.005], ["Ru", 1.384, 0.931, 7.479], ["Ru", -0.183, 4.343, 7.986], ["Ru", 3.734, 1.867, 8.481], ["Ru", 2.177, 5.275, 8.949], ["Ru", 1.377, 2.803, 9.444], ["Ru", 2.159, 0.338, 9.903], ["Ru", -0.945, 3.757, 10.456], ["Ru", -0.149, 1.283, 10.993], ["Ru", 1.349, 4.663, 11.352], ["Ru", 2.232, 2.129, 11.829], ["Ru", -1.012, 5.574, 12.341], ["Ru", -0.009, 3.091, 13.104], ["B", 2.334, 3.921, 13.104], ["Ru", 0.994, 5.574, 13.867], ["Ru", 2.433, 2.129, 14.379], ["Ru", -1.367, 4.664, 14.857], ["Ru", 0.131, 1.283, 15.215], ["Ru", 0.927, 3.758, 15.752], ["Ru", 2.506, 0.339, 16.305], ["Ru", 3.288, 2.803, 16.764], ["Ru", 2.488, 5.276, 17.259], ["Ru", 0.931, 1.868, 17.727], ["Ru", 0.165, 4.344, 18.222], ["Ru", 3.282, 0.932, 18.73], ["Ru", 2.497, 3.408, 19.203], ["Ru", 0.942, 0.006, 19.698], ["Ru", 0.158, 2.483, 20.19], ["Ru", 0.936, 4.957, 20.679], ["Ru", 2.5, 1.557, 21.175], ["Ru", -1.403, 4.027, 21.654], ["Ru", 0.158, 0.615, 22.142], ["Ru", 0.937, 3.088, 22.633]], "upper_crystal": {"fills_the_heights_above_A": 22.88, "vectors_A": [[-4.6836, 0.0, 0.0], [-2.3418, -5.8839, 0.0], [-2.3418, -0.9321, 0.9794]], "atoms_A": [["Ru", 2.499, -1.545, 18.228], ["Ru", 0.938, -0.001, 19.697]]}}, "run_times": ["r²SCAN relaxation between two leads, in our DFT code (67 atoms): 12 s on one H200.", "r²SCAN relaxation of a bicrystal and its third vector, in our DFT code (157 atoms): 25 s on one H100.", "r²SCAN relaxation of a bicrystal and its third vector, in our DFT code (156 atoms): 115 s on 32 vCPUs (Intel Xeon).", "r²SCAN relaxation between two leads, in our DFT code (202 atoms): 46 s on one H100.", "r²SCAN transmission in our DFT code, 2 runs (102 to 304 atoms): 81 to 519 s each on one H100.", "PBEsol transmission in our DFT code, 2 runs (102 to 304 atoms): 94 to 456 s each on one H100.", "LAK transmission in our DFT code, 2 runs (102 to 304 atoms): 105 to 628 s each on one H100.", "r²SCAN transmission in our DFT code (101 atoms): 678 s on 32 vCPUs (AMD EPYC).", "PBEsol transmission in our DFT code (101 atoms): 894 s on 32 vCPUs (Intel Xeon).", "LAK transmission in our DFT code (101 atoms): 980 s on 32 vCPUs (AMD EPYC).", "r²SCAN relaxation of a bicrystal and its third vector, in our DFT code, 2 runs (52 to 53 atoms): 75 to 181 s each on 16 vCPUs (Intel Xeon, Intel Xeon 6975P-C).", "r²SCAN relaxation between two leads, in our DFT code (68 atoms): 183 s on 32 vCPUs (AMD EPYC)."]}